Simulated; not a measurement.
{"formula": "Rb4GeSiTe6", "space_group": "P1", "property": "Bader charges", "method": {"name": "r²SCAN+rVV10, with Bader's analysis of the density", "program": "our DFT code", "known_error": "In our tests on over 100 crystals, our DFT code's and VASP's mean charges of an element differed by 0.01 e in the median, and by about 0.3 e at most, in perchlorates, where our DFT code's match a calculation with all the electrons."}, "notes": ["Sites are numbered by element in the order of the structure's list, and are given only where an element's atoms differ by 0.05 e or more.", "A Bader charge is not an oxidation state: in a salt it's usually smaller, and in an alloy it also counts how the atoms share the space.", "Our own script averages the atoms' charges, and gives any maximum of the density on a bond between two like atoms of a non-metal or metalloid to those atoms.", "The values leave out spin–orbit coupling.", "The remaining notes are on the crystal's structure and ground state.", "Without spin–orbit coupling, a narrow gap in r²SCAN+rVV10 of a compound of Sb, Te, Hg or Tl can be too wide as well as too narrow."], "structure": {"cell": {"a": 7.463, "b": 7.998, "c": 9.471, "alpha": 73.16, "beta": 71.96, "gamma": 66.48}, "sites": [["Rb", "1a", 0, 0, 0], ["Rb", "1a", 0.2583, 0.3425, 0.1993], ["Rb", "1a", 0.4581, 0.7371, 0.4377], ["Rb", "1a", 0.7192, 0.073, 0.637], ["Ge", "1a", 0.7229, 0.594, 0.0037], ["Si", "1a", 0.9961, 0.4814, 0.6349], ["Te", "1a", 0.0852, 0.5791, 0.8378], ["Te", "1a", 0.2017, 0.1602, 0.6025], ["Te", "1a", 0.513, 0.9251, 0.0337], ["Te", "1a", 0.6425, 0.4915, 0.7906], ["Te", "1a", 0.7377, 0.3424, 0.2393], ["Te", "1a", 0.982, 0.7247, 0.4038]], "relaxed_in": "r²SCAN+rVV10", "starting_structure": "a calculated one from the Open Quantum Materials Database"}, "values": {"mean_charges_e": {"Rb": 0.8, "Ge": 0.47, "Si": 0.94, "Te": -0.77}, "charges_of_unlike_sites_e": {"Te1": -0.61, "Te2": -0.93, "Te3": -0.78, "Te4": -0.62, "Te5": -0.76, "Te6": -0.91}, "mean_basin_volumes_Å3": {"Rb": 30.8, "Ge": 20.7, "Si": 16.4, "Te": 53.8}}, "ground_state": {"method": "r²SCAN+rVV10", "program": "our DFT code", "energy_above_hull_meV_per_atom": 19, "magnetic_order": "none"}, "run_times": {"this_property": ["Our DFT code, r²SCAN+rVV10 single point with Bader charges (12 atoms, 90 k-points): 35 s on 16 vCPUs (Intel Xeon)."]}}